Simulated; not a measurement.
{"title": "Ligand exchange on a hydrogen-ended face, on Si(110), with one H on each top Si atom: InMe₃ binds at Si–H and loses Me as CH₄", "sort": "ligand exchange on a hydrogen-ended face", "process": "Steps of this sort occur in a precursor's half-cycle of atomic layer deposition. These molecules and this surface are one of many combinations that were calculated for comparison, and need not be a working process.", "equation": "Si–H* + InMe₃ → Si–InMe₂* + CH₄", "notation": "A star marks what is bound to the surface. Me is methyl.", "surface": "Si(110), with one H on each top Si atom", "molecules": ["InMe₃, trimethylindium (TMIn)", "CH₄, methane"], "series": [{"series": "on several surfaces: InMe₃ binds at X–H and loses Me as CH₄", "what_changes": "the surface", "here": "Si(110), with one H on each top Si atom"}, {"series": "on Si(110), with one H on each top Si atom: MMe₃ binds at Si–H and loses Me as CH₄", "what_changes": "the central atom M", "here": "In"}], "method": {"slab": "The slab was cut from the bulk crystal, with 5 atomic layers and an H-capped back. The lowest layer and its H are held. The cell has r²SCAN+rVV10's own lattice constants. For this record DFT relaxed all but the 24 held atoms of the slab's 84 (Si₆₀H₂₄), in a periodic cell of 11.53 by 10.87 Å at 90° (1.25 nm²) that is 27.5 Å high. Any DFT that went into making the slab beforehand, as for its lattice constants, was done in our DFT code, another plane-wave PAW code.", "dft": "Plane-wave PAW DFT in VASP 6.6.1, with a cutoff of 500 eV, a 2×2 mesh of k-points shifted from Γ by 0.5 and 0.5 of a step, Gaussian smearing of 0.01 eV and a dipole correction. Each gas is one molecule in a box, at the same cutoff. The PAW datasets are VASP's C_GW_new, H_GW, In_d and Si, whose projectors are applied in real space on slabs. Structures were converged on r²SCAN+rVV10's own forces, to 0.03 eV/Å unless a doubt says otherwise, by our optimiser, in which a learned potential only chooses the next point. Each energy is then a single point from a fresh start, with its total moment held at a whole number. Where a closed shell on a slab had orbitals that polarise easily, or a narrow gap, a start with opposed moments was tried too, and a triplet if that won, if the gap was narrow or, in r²SCAN+rVV10, if one atom had filled and empty levels close together. A molecule with a small gap was tried at other total moments. Other methods began from r²SCAN+rVV10's moments, and on a slab kept an open shell's total. The lowest state is given, and that search can miss a lower one. The values in HSE06-D3(BJ), rev-vdW-DF2 and RPBE are such single points on r²SCAN+rVV10's structures, and not those methods' own minima or saddles. RPBE has no dispersion term, so can put a state that dispersion binds, as it does a large adsorbed molecule, far too high. Short launches in RPBE start each run, seed its spins, and print the charges of r²SCAN+rVV10's orbitals, which they then hold still. Their energies and forces, of which VASP can warn, aren't used.", "search": "Paths were searched with the potential PET-MAD (PET-MAD-S 1.6, learned from r²SCAN without spin), with D3(BJ) added. From 2 choices of reacting atoms it relaxed 224 poses with the bonds half made, tried to climb from 32 of them to saddles, and drove the bonds from 20 other starts, and found 20 paths, repeats included. A second learned potential made 145 further searches for saddles and relaxed 200 poses of the adsorbed gas. The path that is given began as the second potential's proposal. 4 of the lowest paths were then tried in DFT. The record gives one that runs downhill from the gas if there is one, and otherwise the lowest, preferring those without side reactions. Each saddle has a negative curvature in DFT, and was followed down on both sides. A lower path, or another reaction altogether, may exist. Any barrier between the gas and the path's start wasn't searched for in DFT.", "clusters": "A value “on a cluster” is the slab's in HSE06-D3(BJ), plus the named method's less HSE06-D3(BJ)'s on C3H19InSi4, which is cut from each structure around the reacting atoms, with H on its 7 cut bonds. A gas is its own cluster. Those runs are PySCF's, all-electron and scalar-relativistic (X2C), with density fitting and no counterpoise correction. The functionals are in x2c-TZVPPall with added diffuse functions, and the VV10 and rVV10 terms are evaluated on densities that were converged without them. CCSD(T) is on restricted Hartree–Fock orbitals in x2c-TZVPPall, with a frozen core, and without the empty natural orbitals that MP2 and HSE06 hardly fill. MP2 adds those orbitals and the step to x2c-QZVPPall with diffuse functions, without extrapolating. Whatever the cluster leaves out, such as most of a molecule's binding by dispersion, stays the hybrid's. As a test of the cut, the change from r²SCAN+rVV10 to HSE06-D3(BJ) in the barrier differs by 0.02 eV between cluster and slab, or 2% of that value. In six other cases, ωB97M-V's values on a cluster lay a mean 0.07 eV (6%) from its values on the whole slab in our DFT code, mostly binding more, and 0.19 eV (25%) for one adsorption.", "zero_point_terms": "They are harmonic, from the vibrations of 20 atoms at and around the reacting bonds, with all the others held. Each is for r²SCAN+rVV10's own states, and needn't suit a method whose value is between others. DFT's are from central differences of 0.03 Å, which soften the turning of an X–H, so that a free H₂'s or HF's reads up to about 200i cm⁻¹. "}, "known_errors": ["This sort of step hasn't been checked against measurements. Where 17 of our saddles' energies from the gas were set against experiments, mostly for small molecules on silicon and metals, r²SCAN+rVV10 was off by 0.38 eV on average (70% of their mean size), and too low in 16. On the same structures the error was 0.30 eV (55%) in rev-vdW-DF2, 0.28 eV (51%) in RPBE. These checks, and any counts of repeated searches, are from calculations in our DFT code, another code. On our DFT code's structures for 81 cases, VASP's barriers and energies differed from that code's by a mean 0.016 eV in r²SCAN+rVV10 (1.4% of their mean size), by 0.009 eV or less in HSE06-D3(BJ) and RPBE (under 1%), and by 0.031 eV in rev-vdW-DF2 (3%). In the 38 quickest of 64 cases that were repeated whole, r²SCAN+rVV10's values differed by a median 0.013 eV (1%). But three of those searches ended with another path or site, and had values up to fourfold, or 1.5 eV, apart.", "In 97 random steps of this kind, searched with one potential, a second search with twice the tries found a path more than 0.1 eV lower, or one with no barrier, in 16, where barriers averaged 0.9 eV. Three slower ones hadn't ended, and neither search can find a mechanism that wasn't among its routes.", "In our DFT code, a finer k-mesh moved barriers and reaction energies by under 0.01 eV on average (under 1%), and by 0.17 eV at most.", "Energies are electronic ones, extrapolated to no smearing, with no zero-point, thermal or entropy terms and no spin–orbit coupling. They hold for this slab and coverage, and the slab's size wasn't varied for this case."], "reacting_bonds": {"site_and_mechanism": "at a SiH bonded to three Si, with that group's own hydrogen", "bonds_to_form": ["H76–C90", "In85–Si52"], "bonds_to_break": ["Si52–H76", "In85–C90"]}, "outcome": "One saddle was found on the path.", "values": [{"quantity": "barrier", "definition": "The energy of the saddle less that of the path's start.", "eV": {"r²SCAN+rVV10": 1.21, "CCSD(T) on a cluster": 1.52, "HSE06-D3(BJ)": 1.28, "rev-vdW-DF2": 1.18, "RPBE": 1.38, "ωB97M-V on a cluster": 1.55}, "agreement": "The slab's 3 methods with dispersion span 0.10 eV, or 8% of r²SCAN+rVV10's value.", "zero_point_term_to_add_eV": {"r²SCAN+rVV10": -0.03}}, {"quantity": "saddle's energy from the gas", "definition": "The energy of the saddle less that of the reactants apart. It's negative where the saddle lies below the gas's level.", "eV": {"r²SCAN+rVV10": 0.76, "CCSD(T) on a cluster": 0.99, "HSE06-D3(BJ)": 0.71, "rev-vdW-DF2": 0.72, "RPBE": 1.6, "ωB97M-V on a cluster": 1.03}, "agreement": "The slab's 3 methods with dispersion agree on the sign, and span 0.05 eV, or 7% of r²SCAN+rVV10's value. RPBE, without dispersion, has the same sign as r²SCAN+rVV10.", "zero_point_term_to_add_eV": {"r²SCAN+rVV10": 0.01}}, {"quantity": "reverse barrier", "definition": "The energy of the saddle less that of the path's end.", "eV": {"r²SCAN+rVV10": 2.09, "CCSD(T) on a cluster": 2.35, "HSE06-D3(BJ)": 2.19, "rev-vdW-DF2": 2.02, "RPBE": 2.23, "ωB97M-V on a cluster": 2.36}, "agreement": "The slab's 3 methods with dispersion span 0.17 eV, or 8% of r²SCAN+rVV10's value.", "zero_point_term_to_add_eV": {"r²SCAN+rVV10": -0.1}}, {"quantity": "largest rise", "definition": "Each method's own largest rise from one state to a later one, between the reactants and the products, among the states that it calculated. In r²SCAN+rVV10 it's from the path's start to the saddle.", "eV": {"r²SCAN+rVV10": 1.21, "CCSD(T) on a cluster": 1.52, "HSE06-D3(BJ)": 1.28, "rev-vdW-DF2": 1.18, "RPBE": 1.6, "ωB97M-V on a cluster": 1.55}, "agreement": "The slab's 3 methods with dispersion span 0.10 eV, or 8% of r²SCAN+rVV10's value.", "zero_point_term_to_add_eV": {"r²SCAN+rVV10": -0.03}}, {"quantity": "adsorption energy", "definition": "The energy of the path's start less that of the reactants apart. It's negative where the gas binds, before it reacts. Only places near the reacting sites were searched.", "eV": {"r²SCAN+rVV10": -0.45, "CCSD(T) on a cluster": -0.53, "HSE06-D3(BJ)": -0.56, "rev-vdW-DF2": -0.45, "RPBE": 0.22, "ωB97M-V on a cluster": -0.52}, "agreement": "The slab's 3 methods with dispersion agree on the sign, and span 0.11 eV, or 24% of r²SCAN+rVV10's value. RPBE, without dispersion, has the opposite sign to r²SCAN+rVV10.", "zero_point_term_to_add_eV": {"r²SCAN+rVV10": 0.04}}, {"quantity": "reaction energy", "definition": "The energy of the products apart less that of the reactants apart. It's negative where the step releases energy. The surface after was relaxed from this path's end, and may not be in its lowest form.", "eV": {"r²SCAN+rVV10": -1.23, "CCSD(T) on a cluster": -1.24, "HSE06-D3(BJ)": -1.35, "rev-vdW-DF2": -1.2, "RPBE": -0.71, "ωB97M-V on a cluster": -1.2}, "agreement": "The slab's 3 methods with dispersion agree on the sign, and span 0.15 eV, or 12% of r²SCAN+rVV10's value. RPBE, without dispersion, has the same sign as r²SCAN+rVV10.", "zero_point_term_to_add_eV": {"r²SCAN+rVV10": 0.09}}, {"quantity": "reaction energy before anything leaves", "definition": "The energy of the path's end less that of the reactants apart.", "eV": {"r²SCAN+rVV10": -1.34, "CCSD(T) on a cluster": -1.36, "HSE06-D3(BJ)": -1.47, "rev-vdW-DF2": -1.3, "RPBE": -0.63, "ωB97M-V on a cluster": -1.32}, "agreement": "The slab's 3 methods with dispersion agree on the sign, and span 0.17 eV, or 13% of r²SCAN+rVV10's value. RPBE, without dispersion, has the same sign as r²SCAN+rVV10.", "zero_point_term_to_add_eV": {"r²SCAN+rVV10": 0.11}}, {"quantity": "desorption energy of what leaves", "definition": "The energy of the products apart less that of the path's end. It includes the surface's relaxation afterwards, and no barrier to it was searched for.", "eV": {"r²SCAN+rVV10": 0.11, "CCSD(T) on a cluster": 0.12, "HSE06-D3(BJ)": 0.12, "rev-vdW-DF2": 0.09, "RPBE": -0.08, "ωB97M-V on a cluster": 0.12}, "agreement": "The slab's 3 methods with dispersion agree on the sign, and span 0.03 eV, or 27% of r²SCAN+rVV10's value. RPBE, without dispersion, has the opposite sign to r²SCAN+rVV10.", "zero_point_term_to_add_eV": {"r²SCAN+rVV10": -0.03}}], "rate_constants": {"about": "log₁₀ of rates in s⁻¹ over one saddle at one site, by harmonic transition-state theory. Each takes its method's energies, and r²SCAN+rVV10's quantum vibrations of the atoms that the zero-point terms cover, with those under 50 cm⁻¹ raised to that. The spread is that of the methods with dispersion. It isn't the whole error, since tunnelling, other paths, anharmonic motion and the other atoms' entropy are left out. None is given where a barrier is too low for the theory, or from a molecule that the method binds by under 3kT. They haven't been checked against measurements, and aren't rates of growth or etching.", "tables": [{"of": "From the gas over the saddle. It's for a free site and an ideal gas at 1 Torr, and holds while adsorbed molecules mostly desorb again. None is given where they would mostly fill the site.", "rates": [{"celsius": 100, "log10_per_second": {"r²SCAN+rVV10": -10.7, "CCSD(T) on a cluster": -13.9, "HSE06-D3(BJ)": -10.2, "rev-vdW-DF2": -10.3, "RPBE": -22.1, "ωB97M-V on a cluster": -14.5}, "spread_in_decades": 4.3}, {"celsius": 200, "log10_per_second": {"r²SCAN+rVV10": -8.5, "CCSD(T) on a cluster": -11.0, "HSE06-D3(BJ)": -8.0, "rev-vdW-DF2": -8.1, "RPBE": -17.4, "ωB97M-V on a cluster": -11.4}, "spread_in_decades": 3.4}, {"celsius": 300, "log10_per_second": {"r²SCAN+rVV10": -6.9, "CCSD(T) on a cluster": -9.0, "HSE06-D3(BJ)": -6.6, "rev-vdW-DF2": -6.7, "RPBE": -14.3, "ωB97M-V on a cluster": -9.4}, "spread_in_decades": 2.8}, {"celsius": 400, "log10_per_second": {"r²SCAN+rVV10": -5.8, "CCSD(T) on a cluster": -7.6, "HSE06-D3(BJ)": -5.5, "rev-vdW-DF2": -5.6, "RPBE": -12.1, "ωB97M-V on a cluster": -7.9}, "spread_in_decades": 2.4}]}, {"of": "From the path's start over the saddle. The molecule can desorb instead, so this doesn't rank gases by how readily they react.", "rates": [{"celsius": 100, "log10_per_second": {"r²SCAN+rVV10": -3.6, "CCSD(T) on a cluster": -7.8, "HSE06-D3(BJ)": -4.5, "rev-vdW-DF2": -3.2, "RPBE": null, "ωB97M-V on a cluster": -8.2}, "spread_in_decades": 5.0}, {"celsius": 200, "log10_per_second": {"r²SCAN+rVV10": -0.2, "CCSD(T) on a cluster": -3.5, "HSE06-D3(BJ)": -0.9, "rev-vdW-DF2": 0.1, "RPBE": null, "ωB97M-V on a cluster": -3.9}, "spread_in_decades": 4.0}, {"celsius": 300, "log10_per_second": {"r²SCAN+rVV10": 2.0, "CCSD(T) on a cluster": -0.8, "HSE06-D3(BJ)": 1.4, "rev-vdW-DF2": 2.3, "RPBE": null, "ωB97M-V on a cluster": -1.0}, "spread_in_decades": 3.3}, {"celsius": 400, "log10_per_second": {"r²SCAN+rVV10": 3.5, "CCSD(T) on a cluster": 1.2, "HSE06-D3(BJ)": 3.0, "rev-vdW-DF2": 3.8, "RPBE": null, "ωB97M-V on a cluster": 1.0}, "spread_in_decades": 2.8}]}, {"of": "Backwards from the path's end over the saddle. The molecule can desorb instead, so this doesn't rank gases by how readily they react.", "rates": [{"celsius": 100, "log10_per_second": {"r²SCAN+rVV10": null, "CCSD(T) on a cluster": -19.8, "HSE06-D3(BJ)": null, "rev-vdW-DF2": null, "RPBE": null, "ωB97M-V on a cluster": null}}]}]}, "notes": ["A separate search over sites and conformers found no product of this equation alone that lies more than 0.05 eV below this path's.", "HSE06-D3(BJ)'s exact exchange is on VASP's coarser grid (PRECFOCK = Fast). "], "states": {"about": "All of these are r²SCAN+rVV10's, unless a key names another method. An atom's number is its place in the cell, and a bonded neighbour is any atom within about 1.3 times the sum of the covalent radii, which at a saddle can be a mere contact. Energies count from the surface before the step, with any arriving gas far away. An imaginary wavenumber is from DFT's curvature along a direction that the optimiser's model gave, so its size is roughly a lower limit. Stiff vibrations are the harmonic ones above 1300 cm⁻¹, of the atoms around the reacting bonds alone. A slab's gap and edges are those of the whole thin slab at its k-points, surface states and underside included, so they aren't the material's own. Those points omit Γ, so they can overstate even the slab's gap, and serve only to compare states. Where a molecule has no bound empty level, its LUMO is a state of its box. The dipole is the whole cell's, and is positive where its positive end is on top. Bader's charges are left out where their basins were doubtful, and on a slab with covalent bonds between like atoms, where their signs can mislead. Hirshfeld's are on another scale, and are usually several times smaller. ", "in_order": [{"state": "the surface before the step", "is": "a minimum", "lengths_Å": {"Si52–H76": 1.49}, "stiff_vibrations_per_cm": [2145, 2146, 2151], "bonded_neighbours_Å": {"Si52": "H76 1.49, Si59 2.34, Si57 2.34, Si47 2.35", "H76": "Si52 1.49"}, "hirshfeld_charges_e": {"Si52": 0.07, "H76": -0.07}, "gap_eV": {"r²SCAN+rVV10": 2.07, "HSE06-D3(BJ)": 2.51}, "band_edges_from_the_vacuum_eV": {"r²SCAN+rVV10": {"highest_filled": -5.31, "lowest_empty": -3.23}, "HSE06-D3(BJ)": {"highest_filled": -5.54, "lowest_empty": -3.03}}, "dipole_e_Å": 0.0}, {"state": "the arriving gas", "is": "a molecule of InC₃H₉", "lengths_Å": {"In85–C90": 2.17}, "bonded_neighbours_Å": {"In85": "C86 2.17, C90 2.17, C94 2.17", "C90": "H91 1.09, H92 1.09, H93 1.09, In85 2.17"}, "hirshfeld_charges_e": {"In85": 0.57, "C90": -0.26}, "homo_lumo_gap_eV": {"r²SCAN+rVV10": 4.72, "HSE06-D3(BJ)": 5.37}}, {"state": "the path's start", "is": "a minimum", "energy_eV": -0.45, "lengths_Å": {"H76–C90": 3.12, "In85–Si52": 3.59, "Si52–H76": 1.51, "In85–C90": 2.17}, "bonded_neighbours_Å": {"Si52": "H76 1.51, Si59 2.34, Si57 2.35, Si47 2.36", "H76": "Si52 1.51", "In85": "C90 2.17, C94 2.18, C86 2.18", "C90": "H93 1.09, H91 1.09, H92 1.09, In85 2.17"}, "hirshfeld_charges_e": {"Si52": 0.08, "H76": -0.07, "In85": 0.5, "C90": -0.26}, "gap_eV": {"r²SCAN+rVV10": 2.07, "HSE06-D3(BJ)": 2.51}, "dipole_e_Å": -0.1}, {"state": "the saddle", "is": "a saddle", "energy_eV": 0.76, "lengths_Å": {"H76–C90": 1.58, "In85–Si52": 3.0, "Si52–H76": 1.89, "In85–C90": 2.37}, "angles_deg": {"Si52–H76–C90": 172, "In85–C90–H76": 56, "H76–Si52–In85": 40, "C90–In85–Si52": 79}, "imaginary_wavenumber_per_cm": 1277, "bonded_neighbours_Å": {"Si52": "H76 1.89, Si57 2.35, Si59 2.36, Si47 2.38, In85 3.00", "H76": "Si52 1.89, In85 1.98", "In85": "H76 1.98, C94 2.14, C86 2.15, C90 2.37, Si52 3.00", "C90": "H93 1.09, H91 1.09, H92 1.10, In85 2.37"}, "hirshfeld_charges_e": {"Si52": -0.02, "H76": -0.01, "In85": 0.5, "C90": -0.21}, "gap_eV": {"r²SCAN+rVV10": 1.97, "HSE06-D3(BJ)": 2.41}, "dipole_e_Å": 0.36}, {"state": "the path's end", "is": "a minimum", "energy_eV": -1.34, "lengths_Å": {"H76–C90": 1.09, "In85–Si52": 2.61, "Si52–H76": 4.46, "In85–C90": 3.57}, "bonded_neighbours_Å": {"Si52": "Si47 2.35, Si57 2.35, Si59 2.35, In85 2.61", "H76": "C90 1.09", "In85": "C94 2.16, C86 2.18, Si52 2.61", "C90": "H93 1.09, H92 1.09, H91 1.09, H76 1.09"}, "hirshfeld_charges_e": {"Si52": -0.05, "H76": 0.03, "In85": 0.45, "C90": -0.16}, "gap_eV": {"r²SCAN+rVV10": 2.02, "HSE06-D3(BJ)": 2.46}, "dipole_e_Å": 0.16}, {"state": "the surface after the step", "is": "a minimum", "lengths_Å": {"In85–Si52": 2.62}, "bonded_neighbours_Å": {"Si52": "Si57 2.35, Si47 2.35, Si59 2.35, In85 2.62", "In85": "C94 2.17, C86 2.18, Si52 2.62"}, "hirshfeld_charges_e": {"Si52": -0.05, "In85": 0.45}, "gap_eV": {"r²SCAN+rVV10": 2.02, "HSE06-D3(BJ)": 2.46}, "band_edges_from_the_vacuum_eV": {"r²SCAN+rVV10": {"highest_filled": -5.16, "lowest_empty": -3.14}, "HSE06-D3(BJ)": {"highest_filled": -5.42, "lowest_empty": -2.96}}, "dipole_e_Å": 0.09}, {"state": "the leaving gas", "is": "a molecule of CH₄", "lengths_Å": {"H76–C90": 1.09}, "bonded_neighbours_Å": {"H76": "C90 1.09", "C90": "H92 1.09, H93 1.09, H91 1.09, H76 1.09"}, "hirshfeld_charges_e": {"H76": 0.04, "C90": -0.16}, "homo_lumo_gap_eV": {"r²SCAN+rVV10": 9.69, "HSE06-D3(BJ)": 10.15}}]}, "structures": {"about": "Positions in Å of the reacting groups and the atoms that hold them, with the vacuum along +z. The slab is periodic in its plane, so two bonded atoms may be printed a cell apart. The minima and saddles are r²SCAN+rVV10's.", "the path's start": "Si47 9.61 8.15 12.96; Si52 9.61 9.56 14.86; Si57 7.67 10.88 14.86; Si59 11.55 10.87 14.88; H76 9.60 8.65 16.07; In85 9.74 9.15 18.43; C86 9.19 11.26 18.48; H87 9.64 11.71 19.37; H88 8.11 11.40 18.53; H89 9.57 11.79 17.61; C90 8.20 7.63 18.66; H91 7.32 7.87 18.07; H92 7.90 7.58 19.71; H93 8.57 6.64 18.37; C94 11.84 8.61 18.58; H95 12.50 9.46 18.36; H96 12.03 8.29 19.61; H97 12.09 7.78 17.92", "the saddle": "Si47 9.61 8.17 13.05; Si52 9.60 9.49 15.02; Si57 7.70 10.87 14.86; Si59 11.51 10.85 14.84; H76 9.20 8.60 16.64; In85 10.32 9.60 17.93; C86 9.36 11.46 18.39; H87 9.71 11.81 19.36; H88 8.28 11.32 18.43; H89 9.59 12.21 17.64; C90 8.64 7.92 17.96; H91 7.63 8.04 17.56; H92 8.57 8.06 19.05; H93 9.01 6.91 17.77; C94 12.10 8.51 18.44; H95 12.99 9.13 18.36; H96 11.98 8.17 19.47; H97 12.21 7.64 17.79", "the path's end": "Si47 9.61 8.15 12.99; Si52 9.60 9.46 14.94; Si57 7.71 10.86 14.86; Si59 11.50 10.85 14.86; H76 6.70 7.96 17.98; In85 9.58 8.56 17.38; C86 9.16 10.25 18.69; H87 9.52 10.06 19.70; H88 8.08 10.41 18.72; H89 9.63 11.16 18.30; C90 6.56 7.37 18.89; H91 5.49 7.33 19.11; H92 7.09 7.85 19.72; H93 6.94 6.36 18.74; C94 10.03 6.64 18.29; H95 11.11 6.54 18.40; H96 9.56 6.61 19.28; H97 9.66 5.81 17.69"}, "run_times": ["search for the step's paths with the learned potential PET-MAD and D3(BJ) (97 atoms): 2,071 s on 16 vCPUs (AMD EPYC).", "first guesses at the step's saddles with the learned potential PET-MAD and D3(BJ) (97 atoms): 415 s on 16 vCPUs (AMD EPYC).", "searches for saddles and their ends with a learned potential, and not DFT, 3 runs (97 atoms): 21 to 73 s each on one shared H100.", "relaxations with a learned potential, and not DFT, 2 runs (92 to 97 atoms): 11 to 28 s each on one shared H100.", "checks of the proposed structures with the learned potential PET-MAD and D3(BJ), 2 runs (97 atoms): 33 to 102 s each on 8 vCPUs (AMD EPYC, Intel Xeon).", "search for the lowest product with the learned potential PET-MAD and D3(BJ) (97 atoms): 230 s on 16 vCPUs (Intel Xeon).", "single points of a molecule or a capped cluster in HSE06-D3(BJ), ωB97M-V, r²SCAN+rVV10, in a triple-zeta basis, in PySCF, 7 runs (5 to 27 atoms): 11 to 266 s each on 8 vCPUs (AMD EPYC, Intel Xeon).", "CCSD(T) of a molecule or a capped cluster in a triple-zeta basis, with MP2 in a quadruple-zeta one, in PySCF, 3 runs (5 to 14 atoms): 8 to 84 s each on 8 vCPUs (AMD EPYC, Intel Xeon).", "CCSD(T) of a molecule or a capped cluster in a triple-zeta basis, with MP2 in a quadruple-zeta one, in PySCF, 4 runs (22 to 27 atoms): 530 to 1,239 s each on 16 vCPUs (AMD EPYC)."]}